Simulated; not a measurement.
{"title": "On fluorinated β-Ga₂O₃(010), with 11.6 F per nm², one Ga atom takes 2 CO", "sort": "ligand addition", "process": "A model of a step in thermal atomic layer etching. Materials and reagents are varied systematically, so this pair needn't be a known or workable etch.", "surface": "fluorinated β-Ga₂O₃(010), with 11.6 F per nm². The reacting atom is one of the top Ga atoms, chosen for its bonds to F. It starts with 3 F and 2 O as neighbours, of which no F is terminal.", "notation": "Each energy is that of its equation's right side less the left, so it's negative where energy is released. What isn't in square brackets is a gas.", "series": [{"series": "On fluorides and fluorinated surfaces, a metal atom takes 2 CO", "what_changes": "the surface", "here": "fluorinated β-Ga₂O₃(010), with 11.6 F per nm²"}, {"series": "On fluorinated β-Ga₂O₃(010), with 11.6 F per nm², one Ga atom takes 2 of a neutral base", "what_changes": "the ligand", "here": "CO"}, {"series": "On fluorinated β-Ga₂O₃(010), with 11.6 F per nm², one Ga atom takes one CO after another", "what_changes": "their number", "here": 2}], "method": {"slab": "The slab was cut from the bulk crystal, with 6 planes, of which the lowest 2 are held. Some of the top layer's O were each exchanged for two F, at places that were sought with the learned potential PET-MAD and ranked in r²SCAN+rVV10. Its back has the same ending, which is held too. For this record DFT relaxed all but the 48 held atoms of the slab's 136 (Ga₄₈O₅₆F₃₂), in a periodic cell of 11.59 by 12.21 Å at 104° (1.37 nm²) that is 30 Å high.", "dft": "Plane-wave PAW DFT in our DFT code, with a cutoff of 570 eV (around which the plane waves fade out), the Γ point alone, Gaussian smearing of 0.02 eV and a dipole correction. Each gas is one molecule in a box, at the same cutoff. Structures were converged on r²SCAN+rVV10's own forces, to 0.03 eV/Å unless a doubt says otherwise, by our optimiser, in which a learned potential only chooses the next point. Each energy is then a single point with a search for lower electronic states, magnetic ones included. The values in HSE06-D3(BJ), rev-vdW-DF2, RPBE and ωB97M-V are such single points on r²SCAN+rVV10's structures, and not those methods' own minima or saddles. RPBE has no dispersion term, so can put a state that dispersion binds, as it does a large adsorbed molecule, far too high.", "search": "Each changed surface was searched with the potential PET-MAD-S 1.6, learned from r²SCAN without spin, with D3(BJ) added, in 144 to 624 relaxations from random starts, short hot dynamics, ligands placed anew and hops of anions. Only forms in which every ligand is whole and bonded to the reacting atom, and no other metal atom has moved by over 1.6 Å, were counted. Those counts include a deeper search, from new starts and with more moves of anions, for the surface with 2 CO on its Ga atom and the surface without its Ga atom and 3 F. The vacancy was also searched without the limit on moves. Molecules' shapes and spins were searched with the learned potential OrbMol-v2. DFT relaxed the lowest one or few of each, and its own lowest is given. A lower form may exist."}, "known_errors": ["This sort of step hasn't been checked against measurements on surfaces.", "A search with twice the effort and another seed led DFT to a form of one of the changed surfaces over 0.1 eV lower in 11 of 46 repeated cases (by up to 1.33 eV). Those repeats were made without any deeper search. On halides, slabs with 1.5 to 2.1 times the atoms changed 12 cases' energies by 0.076 eV on average (2.1% of their mean size), and by at most 0.22. VASP, on the same structures and where it found the same total moments, changed 26 cases' energies by 0.035 eV on average (1.3% of their mean size), and by at most 0.18. A finer k-mesh changed 24 cases' energies by 0.007 eV on average (0.2% of their mean size), and by at most 0.08.", "With two or more ligands on the atom, one search alone can miss a far lower form. ", "Molecules and crystals passed our check of the changes between like cases, against measured or tabulated enthalpies, which include the vibrations that these energies lack. r²SCAN+rVV10's mean errors, with their shares of the enthalpies' mean size, were 0.17 eV (5%) for 19 sublimations of halides, 0.10 eV (9%) for 13 gaseous dimers and adducts, 0.31 eV (33%) for 9 gas reactions that each exchange two to four F for Cl (half of it from InF₃ alone) and 0.33 eV (35%) for 4 reactions that form gaseous acetylacetonates. In the first two groups its values mostly lie above the enthalpies. On r²SCAN+rVV10's structures the four shares were 4, 8, 50 and 52% in HSE06-D3(BJ); 11, 10, 39 and 46% in rev-vdW-DF2; 43, 42, 41 and 53% in RPBE; 4, 5, 35 and 24% in ωB97M-V.", "Energies are electronic ones, extrapolated to no smearing, with no zero-point, thermal or entropy terms and no spin–orbit coupling. They hold for this slab and coverage, and the slab's size wasn't varied for this case.", "These are differences between minima. No barrier was calculated, nor any decomposition of the ligands, and each gas is the one written molecule, though some would condense or form larger ones."], "values": [{"quantity": "energy to take up the last ligand", "definition": "[the surface with 1 CO on its Ga atom] + CO → [the surface with 2 CO on its Ga atom]", "eV": {"r²SCAN+rVV10": 0.18, "HSE06-D3(BJ)": 0.29, "rev-vdW-DF2": 0.32, "RPBE": 0.86, "ωB97M-V": 0.42}, "agreement": "The 4 methods with dispersion agree on the sign, and span 0.24 eV, or 133% of r²SCAN+rVV10's value. RPBE, without dispersion, has the same sign as r²SCAN+rVV10."}, {"quantity": "energy for the atom to leave with its ligands", "definition": "[the surface with 2 CO on its Ga atom] → [the surface without its Ga atom and 3 F] + GaF₃(CO)₂", "eV": {"r²SCAN+rVV10": 4.62, "HSE06-D3(BJ)": 3.93, "rev-vdW-DF2": 3.57, "RPBE": 1.16, "ωB97M-V": 4.36}, "agreement": "The 4 methods with dispersion agree on the sign, and span 1.05 eV, or 23% of r²SCAN+rVV10's value. RPBE, without dispersion, has the same sign as r²SCAN+rVV10."}, {"quantity": "energy for the atom to leave as its plain halide", "definition": "[the starting surface] → [the surface without its Ga atom and 3 F] + GaF₃", "eV": {"r²SCAN+rVV10": 4.97, "HSE06-D3(BJ)": 4.35, "rev-vdW-DF2": 3.98, "RPBE": 2.21, "ωB97M-V": 4.9}, "agreement": "The 4 methods with dispersion agree on the sign, and span 0.99 eV, or 20% of r²SCAN+rVV10's value. RPBE, without dispersion, has the same sign as r²SCAN+rVV10."}, {"quantity": "energy of the whole removal from this site", "definition": "[the starting surface] + 2 CO → [the surface without its Ga atom and 3 F] + GaF₃(CO)₂", "eV": {"r²SCAN+rVV10": 3.96, "HSE06-D3(BJ)": 3.47, "rev-vdW-DF2": 3.19, "RPBE": 1.72, "ωB97M-V": 4.07}, "agreement": "The 4 methods with dispersion agree on the sign, and span 0.88 eV, or 22% of r²SCAN+rVV10's value. RPBE, without dispersion, has the same sign as r²SCAN+rVV10."}, {"quantity": "energy of the vacancy's healing", "definition": "[the surface without its Ga atom and 3 F] → [the surface without its Ga atom and 3 F, with its other metal atoms free to change sites]", "eV": {"r²SCAN+rVV10": -1.22, "HSE06-D3(BJ)": -1.05, "rev-vdW-DF2": -0.94, "RPBE": -0.64, "ωB97M-V": -1.12}, "agreement": "The 4 methods with dispersion agree on the sign, and span 0.28 eV, or 23% of r²SCAN+rVV10's value. RPBE, without dispersion, has the same sign as r²SCAN+rVV10."}], "notes": ["In the search for the surface with 2 CO on its Ga atom, the learned potential met a form 1.08 eV below its own lowest, in which a ligand broke up or bonded to another atom than a metal's, and which DFT didn't calculate. That form was passed over, so the state may be metastable.", "The energies of leaving and removal are to the vacancy at the atom's own site. Adding the energy of healing gives them once its neighbours have moved."], "states": {"about": "All of these are r²SCAN+rVV10's, unless a key names another method. An atom's number is its place in the cell, and a bonded neighbour is any atom within about 1.3 times the sum of the covalent radii. A slab's gap and edges are those of the whole thin slab at its k-points, surface states and underside included, so they aren't the material's own. Where a molecule has no bound empty level, its LUMO is a state of its box. The dipole is the whole cell's, and is positive where its positive end is on top. Numbers differ from state to state. Positions are those of the reacting atom, its ligands and their bonded neighbours, or of the atoms around a vacancy, with the vacuum along +z.", "each": [{"state": "the starting surface", "formula": "Ga₄₈O₅₆F₃₂", "bonded_neighbours_Å": {"Ga125": "O102 1.85, O116 1.87, F109 1.93, F131 1.94, F129 1.98"}, "bonds_that_tie_it_to_the_surface_Å": {"Ga125": [1.85, 1.87, 1.93, 1.94, 1.98]}, "bader_charges_e": {"Ga125": 2.11}, "gap_eV": {"r²SCAN+rVV10": 3.34, "HSE06-D3(BJ)": 4.58}, "band_edges_from_the_vacuum_eV": {"r²SCAN+rVV10": {"highest_filled": -8.92, "lowest_empty": -5.59}, "HSE06-D3(BJ)": {"highest_filled": -9.83, "lowest_empty": -5.24}}, "dipole_e_Å": 0.0, "positions_Å": "O102 4.33 -0.01 13.62; F109 5.69 2.14 14.81; O116 2.88 2.11 14.84; Ga125 4.26 0.91 15.23; F129 5.79 0.00 16.08; F131 2.89 0.00 16.27"}, {"state": "the surface with 1 CO on its Ga atom", "formula": "Ga₄₈CO₅₇F₃₂", "bonded_neighbours_Å": {"Ga125": "O116 1.88, O102 1.88, F109 1.96, F131 1.98, F129 2.17, C137 2.16"}, "bonds_that_tie_it_to_the_surface_Å": {"Ga125": [1.88, 1.88, 1.96, 1.98, 2.17]}, "ligands'_bonds_to_metal_atoms_Å": ["CO: C137–Ga125 2.16"], "rise_from_its_starting_place_Å": 0.1, "bader_charges_e": {"Ga125": 2.07, "C137": 1.23, "sum over the ligands": 0.12}, "gap_eV": {"r²SCAN+rVV10": 3.39, "HSE06-D3(BJ)": 4.64}, "dipole_e_Å": 0.29}, {"state": "the surface with 2 CO on its Ga atom", "formula": "Ga₄₈C₂O₅₈F₃₂", "bonded_neighbours_Å": {"Ga125": "O116 1.86, O102 1.90, F109 1.98, F131 2.08, C139 2.18, C137 2.23"}, "bonds_that_tie_it_to_the_surface_Å": {"Ga125": [1.86, 1.9, 1.98, 2.08]}, "ligands'_bonds_to_metal_atoms_Å": ["CO: C137–Ga125 2.23", "CO: C139–Ga125 2.18"], "rise_from_its_starting_place_Å": 0.15, "bader_charges_e": {"Ga125": 2.01, "C137": 1.22, "C139": 1.21, "sum over the ligands": 0.16}, "gap_eV": {"r²SCAN+rVV10": 3.41, "HSE06-D3(BJ)": 4.66}, "band_edges_from_the_vacuum_eV": {"r²SCAN+rVV10": {"highest_filled": -8.63, "lowest_empty": -5.22}, "HSE06-D3(BJ)": {"highest_filled": -9.55, "lowest_empty": -4.88}}, "dipole_e_Å": 0.2, "positions_Å": "O102 4.28 0.04 13.71; F109 5.73 1.93 14.92; O116 2.80 2.14 14.83; Ga125 4.09 0.93 15.38; F131 2.43 0.13 16.34; C137 4.51 1.96 17.32; O138 4.82 2.28 18.34; C139 4.56 -0.80 16.63; O140 4.50 -1.57 17.44"}, {"state": "CO", "formula": "CO", "bader_charges_e": {"C1": 1.21}}, {"state": "the surface without its Ga atom and 3 F", "formula": "Ga₄₇O₅₆F₂₉", "other_starts_relaxed_by_dft_lie_higher_by_eV": [0.31], "bonded_neighbours_Å": {"Ga125": "F129 1.74, O103 1.90, O102 1.94, O115 1.96, O113 2.07", "O115": "Ga117 1.78, Ga99 1.89, Ga125 1.96", "O102": "Ga81 1.84, Ga98 1.87, Ga125 1.94", "Ga117": "F131 1.72, F110 1.94, O115 1.78, O90 1.88", "F129": "Ga125 1.74", "F127": "Ga124 1.72", "Ga97": "O112 1.91, O101 1.92, O85 1.93, O105 2.07, O73 2.13, F110 1.94", "Ga124": "F127 1.72, F109 1.87, O114 1.83, O101 1.87"}, "gap_eV": {"r²SCAN+rVV10": 3.19, "HSE06-D3(BJ)": 4.46}, "dipole_e_Å": -0.48, "positions_Å": "Ga97 4.27 13.74 13.60; O102 1.35 11.76 13.66; O115 -0.17 13.72 14.86; Ga117 1.11 14.94 15.05; Ga124 4.48 10.82 15.21; Ga125 -0.06 11.77 14.98; F127 4.19 11.77 16.62; F129 -0.16 11.69 16.72"}, {"state": "GaF₃(CO)₂", "formula": "GaC₂O₂F₃", "bonded_neighbours_Å": {"Ga1": "F3 1.75, F4 1.75, F2 1.75, C7 2.33, C5 2.33"}, "bader_charges_e": {"Ga1": 2.06, "F2": -0.73, "F3": -0.73, "F4": -0.73, "C5": 1.22, "C7": 1.22}, "homo_lumo_gap_eV": {"r²SCAN+rVV10": 6.11, "HSE06-D3(BJ)": 7.78}, "positions_Å": "Ga1 8.36 8.50 8.50; F2 9.08 7.46 7.30; F3 6.64 8.45 8.79; F4 9.36 9.60 9.43; C5 8.05 10.16 6.89; O6 7.90 10.95 6.12; C7 8.68 6.85 10.11; O8 8.84 6.05 10.88"}, {"state": "GaF₃", "formula": "GaF₃", "bonded_neighbours_Å": {"Ga1": "F4 1.72, F2 1.72, F3 1.72"}, "bader_charges_e": {"Ga1": 2.07, "F4": -0.69}}, {"state": "the surface without its Ga atom and 3 F, with its other metal atoms free to change sites", "formula": "Ga₄₇O₅₆F₂₉", "other_starts_relaxed_by_dft_lie_higher_by_eV": [0.27, 0.5], "bonded_neighbours_Å": {"Ga124": "O112 1.88, O114 1.89, O102 1.91, O103 1.95, F127 1.94", "O114": "Ga116 1.81, Ga124 1.89, Ga99 1.94", "O102": "Ga81 1.82, Ga98 1.89, Ga124 1.91", "Ga116": "F130 1.72, F126 1.92, O114 1.81, O90 1.85", "F127": "Ga125 1.87, Ga124 1.94", "Ga97": "O85 1.89, O111 1.89, O101 1.93, O105 2.02, O73 2.20, F126 1.94", "Ga98": "O86 1.87, O112 1.88, O102 1.89, O107 1.96, O74 1.98", "Ga125": "F128 1.86, F127 1.87, F110 1.90, F109 1.90, O103 2.02, O104 2.03"}, "gap_eV": {"r²SCAN+rVV10": 3.37, "HSE06-D3(BJ)": 4.61}, "dipole_e_Å": -0.31}]}, "run_times": ["r²SCAN+rVV10 relaxation in our DFT code, with the learned potential PET-MAD choosing the steps, 9 runs (132 to 140 atoms): 33 to 250 s each on 16 vCPUs (AMD EPYC, Intel Xeon).", "r²SCAN+rVV10 single point in our DFT code, with a search for lower electronic states, 9 runs (132 to 140 atoms): 56 to 125 s each on 16 vCPUs (AMD EPYC, Intel Xeon).", "search for low forms with the learned potential PET-MAD and D3(BJ), 5 runs (132 to 140 atoms): 1,470 to 3,575 s each on 16 vCPUs (AMD EPYC, Intel Xeon).", "search for low forms with the learned potential PET-MAD and D3(BJ), 3 runs (132 to 136 atoms): 1,759 to 1,982 s each on 32 vCPUs (AMD EPYC, Intel Xeon).", "rev-vdW-DF2 single point in our DFT code, with a search for lower electronic states, 5 runs (132 to 140 atoms): 44 to 87 s each on 16 vCPUs (AMD EPYC, Intel Xeon).", "RPBE single point in our DFT code, with a search for lower electronic states, 5 runs (132 to 140 atoms): 32 to 66 s each on 16 vCPUs (AMD EPYC, Intel Xeon).", "HSE06-D3(BJ) single point in our DFT code, with a search for lower electronic states, 3 runs (132 to 136 atoms): 14 to 20 s each on one H200.", "ωB97M-V single point in our DFT code, with a search for lower electronic states, 3 runs (132 to 136 atoms): 28 to 46 s each on one H200.", "HSE06-D3(BJ) single point in our DFT code, with a search for lower electronic states, 2 runs (138 to 140 atoms): 354 to 534 s each on 16 vCPUs (AMD EPYC, Intel Xeon).", "ωB97M-V single point in our DFT code, with a search for lower electronic states, 2 runs (138 to 140 atoms): 1,211 to 1,687 s each on 16 vCPUs (Intel Xeon).", "search for a molecule's low forms with the learned potential OrbMol-v2, 3 runs (3 to 8 atoms): 7 to 36 s each on 8 vCPUs (AMD EPYC).", "r²SCAN+rVV10 relaxation of a molecule in our DFT code, with the learned potential OrbMol-v2 choosing the steps, 3 runs (2 to 8 atoms): 11 to 25 s each on 16 vCPUs (AMD EPYC).", "r²SCAN+rVV10 single point of a molecule in our DFT code, with a search for lower electronic states, 3 runs (2 to 8 atoms): 29 to 120 s each on 8 vCPUs (AMD EPYC, Intel Xeon).", "rev-vdW-DF2 single point of a molecule in our DFT code, with a search for lower electronic states, 3 runs (2 to 8 atoms): 18 to 102 s each on 8 vCPUs (AMD EPYC, Intel Xeon).", "RPBE single point of a molecule in our DFT code, with a search for lower electronic states, 3 runs (2 to 8 atoms): 10 to 68 s each on 8 vCPUs (AMD EPYC, Intel Xeon).", "HSE06-D3(BJ) single point of a molecule in our DFT code, with a search for lower electronic states, 2 runs (2 to 4 atoms): 18 to 23 s each on 8 vCPUs (AMD EPYC).", "ωB97M-V single point of a molecule in our DFT code, with a search for lower electronic states, 2 runs (2 to 4 atoms): 61 to 92 s each on 8 vCPUs (AMD EPYC).", "HSE06-D3(BJ) single point of a molecule in our DFT code, with a search for lower electronic states (8 atoms): 30 s on 16 vCPUs (AMD EPYC).", "ωB97M-V single point of a molecule in our DFT code, with a search for lower electronic states (8 atoms): 179 s on 16 vCPUs (Intel Xeon)."]}